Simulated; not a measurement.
{"formula": "AgGaMo2O8", "space_group": "P-3m1", "property": "effective masses", "method": {"name": "r²SCAN without spin–orbit coupling or phonons, as the bare bands' conductivity masses, averaged over each edge's carriers at 300 K", "program": "The DFT code and BoltzTraP2 26.3.1", "known_error": "We have no test on bands as narrow as its holes', whose masses depend strongly on the functional, and whose real carriers often hop as small polarons, while in our tests the electrons' masses of 12 semiconductors were 8% off HSE06's."}, "notes": ["A carrier's mass is the harmonic mean over directions.", "The distance to the next band is the least at one k-point, among the states within 0.1 eV of the edge.", "Values are capped at 50 mₑ. A heavier mass is only rough, and the interpolation's noise can make it far too light.", "Coordinates of k are in the reciprocal axes of the conventional cell.", "The remaining notes are on the crystal's structure and ground state.", "r²SCAN puts Cu's and Ag's filled d levels too high, so such a compound's gap is typically 0.8 to 1.5 eV too narrow, and can close."], "caution": "Some of these results are doubtful; see the notes after them.", "values": {"electron_mass_mₑ": 2.8, "electron_masses_by_direction_mₑ": {"in the ab plane": 2.2, "along c": 7.2}, "electron_density_of_states_mass_mₑ": 8.4, "effective_density_of_conduction_states_at_300_K_per_cm3": 6.1e+20, "conduction_bottom_at": "near k = (0, 0.41, 0.34)", "distance_to_the_next_conduction_band_eV": 0.07, "hole_mass_mₑ": 23, "hole_masses_by_direction_mₑ": {"in the ab plane": "over 50", "along c": 9.8}, "hole_density_of_states_mass_mₑ": 34, "effective_density_of_valence_states_at_300_K_per_cm3": 5e+21, "valence_top_at": "near k = (0.17, 0.12, 0)", "distance_to_the_next_valence_band_eV": 0.0}, "structure": {"cell": {"a": 5.637, "c": 6.365}, "sites": [["Ag", "1a", 0, 0, 0], ["Ga", "1b", 0, 0, 0.5], ["Mo", "2d", "1/3", "2/3", 0.2273], ["O", "2d", "1/3", "2/3", 0.9581], ["O", "6i", 0.1598, 0.8402, 0.3153]], "relaxed_in": "r²SCAN", "starting_structure": "a calculated one from the Alexandria database"}, "ground_state": {"method": "r²SCAN", "program": "dft", "energy_above_hull_meV_per_atom": 26, "magnetic_order": "none"}, "notes_on_the_results": {"notes": ["Holes, whose edge lies at a point near k = (0.17, 0.12, 0): 68 mₑ in the ab plane and 9.79 along c, with a harmonic mean of 22.8. Their density-of-states mass, with all bands and valleys, is 34.2 mₑ. At the edge's own wavevector, the next band lies 0.03 eV lower. Among the states within 0.1 eV of the edge, that vertical distance falls to zero.", "HSE06 puts the valence top at Γ, so the holes' masses may differ from these."]}, "run_times": {"this_property": ["r²SCAN single point with band energies, 2 runs (12 atoms, 4×4×4 k-mesh): 9 s (bands at 2 k-points) and 12 s (bands at 55 k-points) on 4 vCPUs (AMD EPYC).", "r²SCAN single point with band energies, 3 runs (12 atoms, 4×4×4 k-mesh): from 16 s (bands at 276 k-points) to 17 s (bands at 320 k-points) on 16 vCPUs (AMD EPYC), summing to 50 s.", "BoltzTraP2, band interpolation and Boltzmann transport (12 atoms, 6 bands, 291 irreducible k-points): 6 s on 4 vCPUs (AMD EPYC).", "Together these used 15 vCPU-minutes."]}}